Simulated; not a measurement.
{"formula": "Gd7CoI12", "space_group": "P1", "property": "refractive index and optical absorption", "method": {"name": "r²SCAN+rVV10 by independent particles, moved to HSE06's gap, without excitons, local fields, phonons or spin–orbit coupling", "program": "dft", "known_error": "We have no test on magnets, and in our tests on 54 other crystals with direct gaps over 1.2 eV, it missed the refractive index measured below the gap by 3% on average."}, "notes": ["HSE06 can hold up moments and open a false gap in a compound that is really a metal, as many with one d electron or a mixed valence are.", "The onsets share the error of HSE06's gap. In our tests on 44 magnetic insulators of 3d metals, HSE06 missed the measured gap, mostly an edge of absorption, by 0.7 eV on average, and was usually too wide.", "Coordinates of k are in the reciprocal axes of the conventional cell.", "The remaining notes are on the crystal's structure and ground state.", "Without a U, the gap in r²SCAN+rVV10 of a compound with moments on an open d shell can be several times too narrow.", "r²SCAN+rVV10 can choose the wrong magnetic order, or give one to a crystal that really has none."], "caution": "Some of these results are doubtful; see the notes after them.", "values": {"refractive_index_at_long_wavelengths": 2.84, "electronic_permittivity": 8.04, "refractive_index_at_589_nm": 2.45, "refractive_index_at_589_nm_by_polarisation": {"at 28° from a": 2.4, "at 36° from c": 2.43, "at 41° from b": 2.52}, "birefringence_at_long_wavelengths": 0.276, "birefringence_at_589_nm": 0.12, "abbe_number": null, "onset_of_direct_absorption_at_1_per_μm_eV": 0.51, "onset_above_band_gap_eV": 0.03, "onset_of_direct_absorption_at_10_per_μm_eV": 2.61, "direct_absorption_at_589_nm_per_μm": 7.5, "efficiency_of_an_ideal_solar_cell_0.5_μm_thick_by_direct_absorption_percent": 13.5}, "structure": {"cell": {"a": 9.592, "b": 9.616, "c": 9.651, "alpha": 107.54, "beta": 107.38, "gamma": 107.6}, "sites": [["Gd", "1a", 0, 0, 0], ["Gd", "1a", 0.0603, 0.6032, 0.202], ["Gd", "1a", 0.1342, 0.3341, 0.4107], ["Gd", "1a", 0.3268, 0.3993, 0.1318], ["Gd", "1a", 0.5565, 0.828, 0.6244], ["Gd", "1a", 0.7354, 0.2028, 0.0707], ["Gd", "1a", 0.9232, 0.2623, 0.7938], ["Co", "1a", 0.0328, 0.3027, 0.1059], ["I", "1a", 0.109, 0.9843, 0.3324], ["I", "1a", 0.1958, 0.6987, 0.5765], ["I", "1a", 0.2621, 0.3836, 0.7874], ["I", "1a", 0.353, 0.0726, 0.0299], ["I", "1a", 0.4269, 0.7766, 0.266], ["I", "1a", 0.5071, 0.4673, 0.4968], ["I", "1a", 0.5535, 0.1604, 0.7125], ["I", "1a", 0.6401, 0.8277, 0.957], ["I", "1a", 0.7121, 0.5322, 0.179], ["I", "1a", 0.799, 0.2273, 0.4204], ["I", "1a", 0.8906, 0.9078, 0.6265], ["I", "1a", 0.9598, 0.6218, 0.8725]], "relaxed_in": "r²SCAN+rVV10", "starting_structure": "a calculated one from the Open Quantum Materials Database"}, "ground_state": {"method": "r²SCAN+rVV10", "program": "dft", "energy_above_hull_meV_per_atom": 9, "magnetic_order": "ferrimagnetic"}, "notes_on_the_results": {"notes": ["Every transition is moved up by 0.31 eV, which makes the least direct gap 0.48 eV, as in HSE06. That is also its band gap.", "The transition across r²SCAN+rVV10's least direct gap, at the zone-boundary point k = (0, 0.5, −0.5), is weak: its Kane energy 2|p|²/m is 0.02 eV, as a mean over polarisations. The first transition at that point whose mean Kane energy is 1 eV or more lies 3.00 eV higher.", "The polarisations' onsets lie close together: their spread, from where one reaches 1 per μm to where all do, is 0.08 eV.", "Up to 7 eV, the mean ε₂, smoothed by 0.1 eV, has peaks of 3.4 at 0.8 eV, 2.4 at 1.7 eV and 5.2 at 4.3 eV.", "Light of 589 nm lies above the direct gap, so the index there is the real part of a complex one, which we haven't tested and which can change fast with the wavelength. The mean index rises by 0.1403 from 656 to 486 nm, for an Abbe number of 10.3, which doesn't count, since the crystal absorbs at or near those wavelengths.", "Sunlight (AM1.5G) offers 66.8 mA/cm² above the band gap of 0.48 eV, of which a film 500 nm thick on a mirror, with no reflection at its front, absorbs 65.3. With only the radiative loss of a perfect absorber with that gap, a film's efficiency would be 13.5%. That is as uncertain as the absorption near the edge.", "The shift exceeds the gap that it corrects, so the strength of the absorption near the edge is uncertain. Where that absorption is strong, the index is uncertain too, even at long wavelengths. In a magnet one shift for all transitions is crude, and those within an ion's own shell, which colour many such crystals, are missing. If p, d or f levels of I form a band edge, spin–orbit coupling mixes them, which can brighten a weak or forbidden transition, though not one that parity forbids. r²SCAN+rVV10 misplaces the f levels of Gd, so the transitions from or to them are unreliable.", "The remaining notes are on the crystal's structure and ground state.", "The crystal's relaxation began in space group R-3 with 20 atoms in the primitive cell, and didn't keep that symmetry.", "The ground state's band edges weren't searched for again with spin–orbit coupling, so its gap with that may be too wide."]}, "run_times": {"this_property": ["HSE06 single point with band energies, 3 runs (20 atoms, 12 k-points, spin-polarised): from 2.4 min (bands at 6 k-points) to 3.3 min (bands at 7 k-points) on 32 vCPUs (AMD EPYC), summing to 8.6 min.", "PBEsol+U single point, 4 runs (20 atoms, 8 k-points, spin-polarised): 53 to 61 s each on 4 vCPUs (AMD EPYC), summing to 3.8 min.", "PBEsol+U search for the lowest filling of the orbitals (20 atoms, 8 k-points, spin-polarised, light settings): 7.8 min on 4 vCPUs (AMD EPYC).", "r²SCAN+rVV10 single point with independent-particle optics (20 atoms, 160 k-points, 397 bands, k·p interpolation between the k-points, spin-polarised): 13 min on 32 vCPUs (AMD EPYC).", "r²SCAN+rVV10 single point with independent-particle optics (20 atoms, 160 k-points, 1 k-point for the optics, 117 empty bands, spin-polarised): 31 min on 16 vCPUs (AMD EPYC).", "Together these used 21 vCPU-hours."]}}